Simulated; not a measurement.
{"formula": "Ca3LaMn4O12", "space_group": "Pm", "property": "relaxed structure and formation energy", "method": {"name": "r²SCAN+U (U = 1.7 eV on Mn)", "program": "dft", "known_error": "On oxides and halides with a U in our tests, it missed measured formation enthalpies by 0.03 eV per atom and volumes by 1% on average. Its competing phases and elements may have used any of our builds. Put on one zero, their energies agreed within 0.13 meV per atom in nine of ten, but about one magnetic run in fifty ended in another state."}, "notes": ["A learned potential took the relaxation's first steps, and DFT finished it. No distortion of lower symmetry was looked for, except any that an order of spins or orbitals brings, so the crystal may be unstable against one.", "The hull is built from a list of measured and predicted phases of these elements, in the same method. Most of those were relaxed by a learned potential and then loosely by DFT, which in a few left the potential's cell as it was.", "The energies of the metals with a U, and of O₂, F₂ and Cl₂, each have a shift that is fitted to measured formation enthalpies.", "The states at the Fermi level are averaged over about 0.1 eV.", "A label such as Ca1 counts that element's sites, in the structure's order.", "The formation energy is relative to fcc Ca, double hcp La, Mn's fitted energy and O₂'s fitted energy.", "Our list of phases has no other structure of this formula, so none was compared.", "The relaxed crystal is itself among the listed phases, one from the Materials Project.", "r²SCAN+U can choose the wrong magnetic order, or give one to a crystal that really has none."], "caution": "Some of these results are doubtful; see the notes after them.", "structure": {"cell": {"a": 5.345, "b": 7.554, "c": 5.362, "beta": 90.3}, "sites": [["Ca", "1a", 0, 0, 0], ["Ca", "1a", 0.4858, 0, 0.4945], ["Ca", "1b", 0.4996, 0.5, 0.4275], ["La", "1b", 0.9891, 0.5, 0.9388], ["Mn", "2c", 0.4928, 0.2446, 0.9614], ["Mn", "2c", 0.9927, 0.2452, 0.4626], ["O", "1a", 0.5649, 0, 0.9398], ["O", "1a", 0.9202, 0, 0.4515], ["O", "1b", 0.0609, 0.5, 0.4631], ["O", "1b", 0.4392, 0.5, 0.9772], ["O", "2c", 0.205, 0.2149, 0.7488], ["O", "2c", 0.2748, 0.2128, 0.2439], ["O", "2c", 0.7095, 0.2885, 0.6785], ["O", "2c", 0.774, 0.2783, 0.1808]], "relaxed_in": "r²SCAN+U (U = 1.7 eV on Mn)", "before_relaxation": {"source": "a calculated one from the Alexandria database", "space_group": "Pm", "cell": {"a": 5.406, "b": 7.687, "c": 5.45, "beta": 90.03}, "sites": [["Ca", "1a", 0, 0, 0], ["Ca", "1a", 0.4819, 0, 0.4944], ["Ca", "1b", 0.4999, 0.5, 0.4157], ["La", "1b", 0.9858, 0.5, 0.925], ["Mn", "2c", 0.4911, 0.2448, 0.9558], ["Mn", "2c", 0.9912, 0.2455, 0.4563], ["O", "1a", 0.5695, 0, 0.9291], ["O", "1a", 0.9119, 0, 0.4404], ["O", "1b", 0.0659, 0.5, 0.4607], ["O", "1b", 0.4297, 0.5, 0.9749], ["O", "2c", 0.1982, 0.2126, 0.7479], ["O", "2c", 0.2785, 0.2083, 0.243], ["O", "2c", 0.7049, 0.2936, 0.67], ["O", "2c", 0.7769, 0.2834, 0.1708]]}}, "values": {"formation_energy_eV_per_atom": -2.671, "energy_above_hull_meV_per_atom": 6, "band_gap_eV": 0.0, "states_at_fermi_level_per_eV_per_atom": 0.11, "unenhanced_sommerfeld_coefficient_mJ_per_K2_per_mol_of_atoms": 0.26, "density_g_per_cm3": 5.15, "volume_Å3_per_atom": 10.82, "magnetic_order": "ferromagnetic", "kind_of_order_is_decided_in_this_method": true, "net_moment_μB_per_formula_unit": 13.0, "dimensions_of_bonding": 3, "is_polar": true, "nearest_neighbours_Å": {"Mn–O": 1.89, "Ca–O": 2.33, "La–O": 2.41}, "neighbours": {"Ca1": "10 O (8 at 2.35 to 2.61 and 2 at 2.97 to 3.04 Å) [2 more O at 3.18 Å]", "Ca2": "12 O (8 at 2.33 to 2.67 and 4 at 3.01 to 3.11 Å) [distorted CaO₁₂ cuboctahedron]", "Ca3": "10 O at 2.35 to 3.01 Å [2 more O at 3.18 Å]", "La": "10 O at 2.41 to 2.95 Å [2 more O at 3.11 Å]", "Mn1 and Mn2": "6 O at 1.89 to 1.96 Å [MnO₆ octahedron]", "O1 and O2": "2 Mn at 1.89 Å (155 to 156° apart) and 4 Ca (2 at 2.33 to 2.46 and 2 at 2.97 to 3.04 Å)", "O3": "2 Mn at 1.96 Å (159° apart), 1 Ca at 2.35 Å and 2 La at 2.58 and 2.83 Å", "O4": "2 Mn at 1.95 Å (162° apart), 2 La at 2.41 and 2.95 Å and 2 Ca at 2.43 and 2.97 Å", "O5 and O8": "2 Mn at 1.92 Å (158 to 159° apart), 2 Ca at 2.38 to 2.61 Å and 1 La at 2.41 to 2.65 Å", "O6": "2 Mn at 1.93 Å (160° apart) and 3 Ca (1 at 2.38, 1 at 2.54 and 1 at 2.67 Å)", "O7": "2 Mn at 1.94 Å (155° apart), 2 Ca at 2.37 and 2.67 Å and 1 La at 2.59 Å"}, "shortest_distances_of_other_pairs_Å": {"Ca–Mn": 3.1, "La–Mn": 3.2, "Mn–Mn": 3.7, "Ca–Ca": 3.7, "Ca–La": 3.71}, "lowest_mixture_of_other_formulas": [{"formula": "CaLaMn2O6", "space_group": "Pmn2_1", "share_of_atoms": 0.5, "formation_energy_eV_per_atom": -2.8, "structure_is_from": "the Materials Project"}, {"formula": "Ca2Mn3O8", "space_group": "C2/m", "share_of_atoms": 0.325, "formation_energy_eV_per_atom": -2.432, "structure_is_from": "the Materials Project"}, {"formula": "Ca2MnO4", "space_group": "I4_1/acd", "share_of_atoms": 0.175, "formation_energy_eV_per_atom": -2.784, "structure_is_from": "the Materials Project"}], "energy_above_that_mixture_meV_per_atom": 6}, "notes_on_the_results": {"notes": ["Through its 10 O, Ca1 shares faces with 3 Ca and 4 Mn, edges with 1 Ca, 2 La and 4 Mn, and corners with 8 Ca. Through its 12 O, Ca2 shares faces with 5 Ca and 8 Mn, an edge with 1 Ca, and corners with 4 Ca and 6 La. Through its 10 O, Ca3 shares faces with 2 Ca, 2 La and 4 Mn, edges with 2 La and 4 Mn, and corners with 8 Ca. Through its 10 O, La shares faces with 2 Ca and 4 Mn, edges with 4 Ca and 4 Mn, and corners with 6 Ca and 4 La. Through its 6 O, each Mn shares faces with 4 Ca and 1 La, edges with 2 Ca and 1 La, and corners with 6 Mn (Mn–O–Mn 155 to 162°).", "Occupations of the d shells' natural orbitals, out of 1 for each spin, with U = 1.7 eV on Mn: Mn1, majority 1.00, 0.99 × 2, 0.58, 0.55 and minority 0.27, 0.26, 0.12 × 2, 0.11; Mn2, majority 0.99 × 3, 0.58, 0.55 and minority 0.27, 0.26, 0.13, 0.12, 0.11.", "The electrons with a U may settle in several states, and this is the lowest that a search found in this cell.", "Its Fermi level lies about 0.7 eV above a gap of about 0.6 eV, with 1 electron between them for every 20 atoms.", "The crystal comes out as a metal with its U, which suits insulators: a U favours moments, and an order of charges or orbitals that would open a gap can be missed."]}, "run_times": {"relaxation_and_ground_state": ["The learned potential PET-OMat, first guess at the structure, which DFT may not use (20 atoms): 10 s on 4 vCPUs (Intel Xeon).", "r²SCAN+U single point, 13 runs (20 atoms): from 17 s (24 k-points, spin-polarised, light settings) to 38 s (108 k-points, light settings) on 4 vCPUs (AMD EPYC), summing to 6.2 min.", "r²SCAN+U single point, 41 runs (spin-polarised): from 19 s (20 atoms, 108 k-points, light settings) to 2.6 min (20 atoms, 392 k-points) on 16 vCPUs, summing to 31 min.", "r²SCAN+U search for the lowest filling of the orbitals, 2 runs (20 atoms, 12 k-points, spin-polarised, light settings): 25 to 49 s each on 4 vCPUs (AMD EPYC).", "r²SCAN+U relaxation, 10 runs (spin-polarised): from 55 s (20 atoms, 200 k-points, 5 steps) to 5.2 min (20 atoms, 200 k-points, 8 steps) on 16 vCPUs (AMD EPYC), summing to 24 min.", "r²SCAN+U single point with band energies, 2 runs (20 atoms, 400 k-points, spin-polarised): 66 s (bands at 11 k-points) and 1.9 min (bands at 260 k-points) on 16 vCPUs (AMD EPYC).", "Together these used 16 vCPU-hours."]}}